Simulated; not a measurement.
{"formula": "YGaS3", "space_group": "Ama2", "property": "point defect", "of": {"defect": "interstitial Ga"}, "method": {"name": "HSE06 supercell at one k-point, with the atoms held where r²SCAN+rVV10 left them after a search in PBEsol, and corrected for its size", "program": "VASP 6.6.1, with our DFT code for the band gap and the permittivities, and pydefect 0.10.1 for the correction"}, "notes": ["Charges from +3 to +1 were calculated, in a supercell of 50 atoms whose images lie 10.0 Å apart. There, at one mean-value k-point, away from Γ, VASP relaxed nine defect structures with PBEsol, and then, with r²SCAN+rVV10, the best at each charge that the defect held. A relaxation stops, often at its first step in the second functional, once it is predicted to gain under 4 meV more in the first or 8 meV in the second, and that gain is counted. One that runs out of steps may have up to 50 meV left. The size correction (after Kumagai and Oba) uses a static permittivity of 5.8 to 11.4 by axis.", "Only its likeliest places were calculated, so a lower one may have been missed. Only the nearest neighbours are listed, so longer bonds may be left out.", "The remaining notes are on the crystal's structure and ground state.", "The gap in r²SCAN+rVV10 is typically 20 to 30% too narrow, by our tests."], "caution": "Some of these results are doubtful; see the notes after them.", "values": {"host_band_gap_eV": 2.85, "stable_charges": null, "transition_levels": [{"charges": "+3/+1", "above_valence_band_eV": 0.8, "below_conduction_band_eV": 2.04}, {"charges": "+1/0", "above_valence_band_eV": null, "below_conduction_band_eV": null}]}, "structure": {"cell": {"a": 3.861, "b": 20.722, "c": 6.328}, "sites": [["Y", "4b", 0.25, 0.1698, 0], ["Ga", "4b", 0.25, 0.3834, 0.0646], ["S", "4b", 0.25, 0.0713, 0.7063], ["S", "4b", 0.25, 0.2822, 0.2301], ["S", "4b", 0.25, 0.39, 0.7133]], "relaxed_in": "r²SCAN+rVV10", "starting_structure": "a calculated one from the Alexandria database"}, "ground_state": {"method": "r²SCAN+rVV10", "program": "our DFT code", "energy_above_hull_meV_per_atom": 63, "magnetic_order": "none"}, "notes_on_the_results": {"notes": ["VASP then ran HSE06 on three of the defect's structures and on the perfect cell, with the atoms held. Those are the states that were stable in r²SCAN or might become so, and the hybrid hasn't tested any other charge. The valence-band top is the perfect cell's highest level, moved by r²SCAN's step from its k-point to the true top, and the gap of 2.8 eV is HSE06's by our DFT code.", "The study in r²SCAN has these doubts. No charge more negative than +1 was calculated. The defect may rearrange again to take more carriers, so which of those are stable isn't known. The hybrid ran only on its structures, so a level beside a charge of 0 isn't settled here either.", "As the Fermi level rises through the gap, the defect's charge seems to go from +3 to +1, then 0. (+3/+1) lies 0.80 eV above the valence-band top and 2.04 eV below the conduction-band bottom. It takes more than one electron at once (negative U), and there the charge +2 lies 0.14 eV higher. (+1/0) isn't settled: at a charge of 0, its electron might trap itself in so polar a crystal, and no distortion that would trap it was calculated. It isn't known whether the defect can turn negative.", "Counting from the valence-band top, the study from r²SCAN+rVV10's energies, in the same gap, has (+3/+1) at 0.79 eV; (+1/0) not settled. Not all of that study's levels are settled.", "At a charge of +3, it has 4 S at 2.38 Å. At a charge of +1, it has 3 S at 2.74 Å, and one S atom has moved 1.1 Å away from it.", "At a charge of +3 at least one starting structure didn't settle, or rearranged the whole cell, and is left out.", "HSE06 often makes so wide a gap too narrow, by a few tenths of an eV or, in the widest, by over 2 eV, so levels may lie further from one edge or both than is given, and one just inside the true gap may be missed."], "on_the_method": {"known_error": "This sort of defect wasn't checked systematically, but donors' levels deeper than 0.1 eV were 0.3 eV from measured ones on average, and anion vacancies' 0.5 eV."}}, "run_times": {"this_property": ["Our DFT code, r²SCAN single point, 2 runs (10 atoms): 8 s (36 k-points) and 15 s (144 k-points) on 4 vCPUs (AMD EPYC).", "Our DFT code, r²SCAN single point with band energies, 2 runs (10 atoms, 36 k-points): 12 s (bands at 9 k-points) and 25 s (bands at 61 k-points) on 4 vCPUs (AMD EPYC).", "Our DFT code, HSE06 single point with band energies (10 atoms, 36 k-points, bands at 1 k-point): 29 s on 16 vCPUs (AMD EPYC).", "Our DFT code, r²SCAN single point with band energies (10 atoms, 72 k-points, bands at 4 k-points): 17 s on 4 vCPUs (Intel Xeon).", "Our DFT code, r²SCAN DFPT Γ-point phonons, permittivity and Born charges with their ground state (10 atoms, 60 k-points, further k-points of its own for the field's response): 22 s on 16 vCPUs (AMD EPYC).", "pydefect, finite-size charge corrections, 15 runs: 1 to 3 s each on 4 vCPUs (AMD EPYC), summing to 30 s.", "Its runs, timed or not, include those on the perfect crystal, and the semilocal search for the defect's structures."]}}